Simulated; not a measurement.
{"formula": "CaSc2Se4", "space_group": "Cmcm", "property": "band gap under pressure", "method": {"name": "r²SCAN, from cells of slightly less and more volume with the shape and atoms relaxed, at 0 K", "program": "dft", "known_error": "In our tests of r²SCAN on nine mostly stiff crystals without moments, the gap's dE/d ln V was on average 1.0 eV from the measured one and its dE/dP 7 meV per GPa, though a soft crystal's error per GPa can be many times that."}, "caution": "The crystal's structure or ground state is in some doubt; see the notes after the results.", "structure": {"cell": {"a": 3.895, "b": 12.786, "c": 13.386}, "sites": [["Ca", "4c", 0, 0.1127, 0.25], ["Sc", "8f", 0, 0.3657, 0.0688], ["Se", "4a", 0, 0, 0], ["Se", "4c", 0, 0.4468, 0.25], ["Se", "8f", 0, 0.2714, 0.6144]], "relaxed_in": "r²SCAN", "starting_structure": "a calculated one from the Alexandria database"}, "values": {"gap_slope_with_pressure_meV_per_GPa": -45.6, "gap_slope_with_log_volume_eV": 2.96, "least_direct_gap_slope_with_log_volume_eV": 1.88, "hydrostatic_bulk_modulus_GPa": 65.0}, "ground_state": {"method": "r²SCAN", "program": "dft", "energy_above_hull_meV_per_atom": 26, "band_gap_eV": 0.84, "magnetic_order": "none"}, "notes_on_the_results": {"notes": ["With 2% less and more volume (steps of 0.02 in ln V), and the shape and atoms relaxed, the pressure changes by +1.36 and −1.25 GPa, which is a bulk modulus of 65.0 GPa. Each 1% of volume changes a by 0.30%, b by 0.34% and c by 0.36%.", "The r²SCAN gap changes by −61 meV when squeezed and by +58 meV when stretched, so dE/d ln V is 2.96 eV and dE/dP is −45.6 meV per GPa.", "The least direct gap changes by −39 meV when squeezed and by +37 meV when stretched, so its dE/d ln V is 1.88 eV and its dE/dP is −28.9 meV per GPa.", "The remaining notes are on the crystal's structure and ground state.", "Another structure of this formula, one built by analogy with a form of CaSc₂S₄, in space group Pnma, lies 12 meV per atom below the crystal.", "At its size, the gap in r²SCAN is typically 20 to 40% too narrow, by our tests, and can be under half the real one."]}, "run_times": {"this_property": ["r²SCAN relaxation in a fixed cell, 6 runs (14 atoms, 180 k-points): from 9 s (3 steps) to 60 s (4 steps) on 16 vCPUs, summing to 2.6 min.", "r²SCAN single point with band energies (14 atoms, 80 k-points, bands at 32 k-points): 40 s on 4 vCPUs (Intel Xeon).", "r²SCAN single point with band energies, 2 runs (14 atoms, 80 k-points, bands at 32 k-points): 12 to 16 s each on 16 vCPUs (Intel Xeon).", "Together these used 51 vCPU-minutes."]}}